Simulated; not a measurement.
{"formula": "LaCeMo2O8", "space_group": "I-4", "property": "magnetic ground state among collinear orders", "method": {"name": "r²SCAN+U (U = 1 eV on Ce and 2.7 eV on Mo)", "program": "dft", "known_error": "On oxides and halides of Ce and uranium we have tested it on only two measured magnets, which are too few to give its error."}, "notes": ["The moments are spins alone, and a site's is that within a sphere whose radius is about 0.4 of its atom's shortest bond. That holds only a third to three quarters of a 4d or 5d ion's spin.", "A label such as Mo1 counts that element's sites, in the structure's order.", "The electrons with a U may settle in several states, and this is the lowest that a search found in this cell. The moment on Ce is the spin alone, without the orbital moment, which opposes the spin and is usually larger.", "The gap in r²SCAN+U may be too narrow, but a U on Mo or W can also open a gap in a crystal that is really a metal."], "caution": "Some of these results are doubtful; see the notes after them.", "values": {"magnetic_order": "ferromagnetic", "kind_of_order_is_decided_in_this_method": true, "net_moment_μB_per_formula_unit": 3.0, "magnetisation_T": 0.21, "site_moments_μB": {"Ce": 0.96, "Mo1": 0.47, "Mo2": 0.47}, "list_of_orders": [{"order": "parallel spins", "energy_meV_per_magnetic_atom": 0}, {"order": "spins opposed in half of the Mo1–Mo2 pairs at 3.96 Å, half of the Ce–Mo1 pairs at 3.96 Å and all of the Ce–Mo2 pairs at 5.80 Å", "energy_meV_per_magnetic_atom": 2.6}, {"order": "spins opposed in 1/4 of the Mo1–Mo2 pairs at 3.96 Å, 1/4 of the Ce–Mo1 pairs at 3.96 Å and half of the Ce–Mo2 pairs at 5.80 Å", "energy_meV_per_magnetic_atom": 3.4}, {"order": "spins opposed in all of the Mo1–Mo2 pairs at 3.96 Å, all of the Ce–Mo1 pairs at 3.96 Å and none of the Ce–Mo2 pairs at 5.80 Å", "energy_meV_per_magnetic_atom": 4.9}, {"order": "Ce opposed to Mo (spins opposed in none of the Mo1–Mo2 pairs at 3.96 Å, all of the Ce–Mo1 pairs at 3.96 Å and all of the Ce–Mo2 pairs at 5.80 Å)", "energy_meV_per_magnetic_atom": 8.2}]}, "structure": {"cell": {"a": 5.392, "c": 11.606}, "sites": [["La", "2a", 0, 0, 0], ["Ce", "2c", 0, 0.5, 0.25], ["Mo", "2b", 0, 0, 0.5], ["Mo", "2d", 0, 0.5, 0.75], ["O", "8g", 0.1555, 0.2527, 0.4205], ["O", "8g", 0.1598, 0.7513, 0.8285]], "relaxed_in": "r²SCAN+U (U = 1 eV on Ce and 2.7 eV on Mo)", "starting_structure": "a calculated one from the Alexandria database"}, "ground_state": {"method": "r²SCAN+U", "program": "dft", "energy_above_hull_meV_per_atom": 45}, "notes_on_the_results": {"notes": ["By their coarse meshes of k-points, the list's energies can be several meV off.", "This is the lowest state found from 14 collinear starts. The list's distances and energies, per Ce or Mo atom, are from rougher runs with fewer k-points, on the structure relaxed from parallel spins. With the full k-points, and relaxed only where that promised a gain, the best other state lies 2.6 meV per Ce or Mo atom higher. The list leaves out further states, from +3.4 up."]}}